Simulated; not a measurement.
{"formula": "Cr4O3F9", "space_group": "P1", "property": "band gap and magnetic moments under pressure", "method": {"name": "r²SCAN+U (U = 1 eV on Cr), from cells of slightly less and more volume with the shape and atoms relaxed, at 0 K", "program": "dft", "known_error": "In our tests of r²SCAN on nine mostly stiff crystals without moments, the gap's dE/d ln V was on average 1.0 eV from the measured one and its dE/dP 7 meV per GPa, though a soft crystal's error per GPa can be many times that, and those tests say nothing of a magnet's slopes."}, "notes": ["The remaining notes are on the crystal's structure and ground state.", "In our tests on five chlorides and bromides, the gap in r²SCAN with a U was up to 1.5 eV too narrow. We have tested no fluoride, whose gap may be several eV too narrow.", "r²SCAN+U can choose the wrong magnetic order, or give one to a crystal that really has none."], "caution": "Some of these results are doubtful; see the notes after them.", "structure": {"cell": {"a": 4.86, "b": 5.187, "c": 8.553, "alpha": 73.17, "beta": 89.48, "gamma": 62.45}, "sites": [["Cr", "1a", 0, 0, 0], ["Cr", "1a", 0.2131, 0.509, 0.7342], ["Cr", "1a", 0.5196, 0.9968, 0.4984], ["Cr", "1a", 0.7719, 0.519, 0.2398], ["O", "1a", 0.0933, 0.2598, 0.8213], ["O", "1a", 0.9428, 0.7658, 0.1816], ["O", "1a", 0.9575, 0.7583, 0.565], ["F", "1a", 0.0191, 0.2515, 0.1231], ["F", "1a", 0.0733, 0.2557, 0.4341], ["F", "1a", 0.4466, 0.7455, 0.6878], ["F", "1a", 0.4489, 0.7519, 0.0546], ["F", "1a", 0.5005, 0.2601, 0.6214], ["F", "1a", 0.5115, 0.7518, 0.3715], ["F", "1a", 0.5718, 0.2722, 0.9274], ["F", "1a", 0.5745, 0.2591, 0.3079], ["F", "1a", 0.9927, 0.7615, 0.8672]], "relaxed_in": "r²SCAN+U (U = 1 eV on Cr)", "starting_structure": "a calculated one from the Alexandria database"}, "values": {"gap_slope_with_pressure_meV_per_GPa": -21.2, "gap_slope_with_log_volume_eV": 0.97, "least_direct_gap_slope_with_log_volume_eV": 0.66, "log_moment_slope_with_log_volume": 0.0, "hydrostatic_bulk_modulus_GPa": 45.6}, "ground_state": {"method": "r²SCAN+U", "program": "dft", "energy_above_hull_meV_per_atom": 86, "band_gap_eV": 0.54, "magnetic_order": "ferromagnetic", "kind_of_order_is_decided_in_this_method": false}, "notes_on_the_results": {"notes": ["With 2% less and more volume (steps of 0.02 in ln V), and the shape and atoms relaxed, in the same magnetic order, the pressure changes by +0.97 and −0.86 GPa, which is a bulk modulus of 45.6 GPa. Each 1% of volume changes a by 0.49%, b by 0.16% and c by 0.49%, and the angles too.", "The r²SCAN+U gap changes by −19 meV when squeezed and by +19 meV when stretched, so dE/d ln V is 0.97 eV and dE/dP is −21.2 meV per GPa.", "The least direct gap changes by −13 meV when squeezed and by +13 meV when stretched, so its dE/d ln V is 0.66 eV and its dE/dP is −14.4 meV per GPa.", "The integral of the spin density's size, which is 0.69 μB per atom, changes by −0.02% when squeezed and by 0.00% when stretched, so d ln m/d ln V is 0.00. The net moment doesn't change.", "A slope of under 1 eV in the volume is within the method's error, so even its sign is unsure.", "The remaining notes are on the crystal's structure and ground state.", "The magnetic order is undecided, since the lowest states are too close to rank with confidence."]}, "run_times": {"this_property": ["r²SCAN+U relaxation in a fixed cell, 9 runs (16 atoms, 224 k-points, spin-polarised): from 42 s (2 steps) to 1.7 min (6 steps) on 16 vCPUs (AMD EPYC), summing to 12 min.", "r²SCAN+U single point with band energies, 3 runs (16 atoms, 224 k-points, bands at 89 k-points, spin-polarised): 35 to 50 s each on 16 vCPUs (AMD EPYC), summing to 2.0 min.", "Together these used 3.7 vCPU-hours."]}}